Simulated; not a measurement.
{"formula": "CrCo2Zn", "space_group": "P4/mmm", "property": "plasma frequency and Fermi velocity", "method": {"name": "r²SCAN", "program": "The DFT code and BoltzTraP2 26.3.1", "known_error": "In our tests on 28 metals, its plasma frequencies missed the measured ones by 13% in the median and were mostly too high, most of all in the magnets Fe and FeSn, at 1.7 and 2.6 times the measured."}, "notes": ["BoltzTraP2 interpolated the bands from 891 irreducible k-points. The sums over the Fermi surface are at 300 K, without spin–orbit coupling, averaged over magnetic domains. The plasma frequency is Drude's, unscreened. All electrons are taken to have one mean free path λ, which isn't calculated. Correlations that make electrons heavier are left out.", "These are the figures of the magnetic order that is given, and can change much with that order.", "The remaining notes are on the crystal's structure and ground state.", "r²SCAN puts the magnetic metals Cr, Fe and Co too low in energy beside many of their compounds, so one that has been made can seem unstable, most of all where that element is among its competing phases.", "r²SCAN can give a metal moments that are too large, or that the real one lacks, and can choose the wrong order."], "caution": "The crystal's structure or ground state is in some doubt; see the notes after the results.", "structure": {"cell": {"a": 2.755, "c": 6.186}, "sites": [["Cr", "1a", 0, 0, 0], ["Co", "2h", 0.5, 0.5, 0.2397], ["Zn", "1b", 0, 0, 0.5]], "relaxed_in": "r²SCAN", "starting_structure": "a calculated one from the Alexandria database"}, "values": {"plasma_frequency_eV": 4.27, "rms_fermi_velocity_1e5_m_per_s": 3.86, "resistivity_times_mean_free_path_1e-16_ohm_m2": 10.9, "lowest_plasma_frequency_eV": 3.82, "highest_plasma_frequency_eV": 4.47, "resistivity_times_mean_free_path_along_best_axis_1e-16_ohm_m2": 9.49, "resistivity_times_mean_free_path_along_worst_axis_1e-16_ohm_m2": 15.6}, "ground_state": {"method": "r²SCAN", "program": "dft", "energy_above_hull_meV_per_atom": 163, "magnetic_order": "antiferromagnetic"}, "notes_on_the_results": {"notes": ["The plasma frequency is 4.47 eV in the ab plane and 3.82 along c, with a root mean square of 4.27. On their own k-mesh, these sums have 0.55 states per eV and atom at the Fermi level.", "The resistivity times λ is 9.49 × 10⁻¹⁶ Ω m² in the ab plane and 15.6 along c, with a harmonic mean of 10.9.", "The remaining notes are on the crystal's structure and ground state.", "In its magnetic order, a distortion strains the crystal by up to 0.9%, which is averaged out in the structure that is given."]}, "run_times": {"this_property": ["r²SCAN single point with band energies, 6 runs (8 atoms, 972 k-points, spin-polarised): from 13 s (bands at 147 k-points) to 21 s (bands at 320 k-points) on 16 vCPUs (AMD EPYC), summing to 94 s.", "BoltzTraP2, band interpolation and Boltzmann transport, 3 runs (8 atoms, 12 bands): from 5 s (147 irreducible k-points) to 9 s (891 irreducible k-points) on 4 vCPUs (Intel Xeon), summing to 20 s.", "Together these used 26 vCPU-minutes."]}}